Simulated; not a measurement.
{"formula": "BaCa3(CO3)4", "space_group": "R32", "property": "refractive index and optical absorption", "method": {"name": "r²SCAN by independent particles, moved to HSE06's gap, without excitons, local fields, phonons or spin–orbit coupling", "program": "dft", "known_error": "In our tests on 54 crystals with direct gaps over 1.2 eV, it missed the refractive index measured below the gap by 3% on average, while Abbe numbers were about a quarter too high, and absorption near the edge was often only half the measured."}, "notes": ["Local fields, which are strong in a molecule or a molecular ion, would lower the index most along its bonds, and can halve the birefringence, though they hardly changed a carbonate's.", "The onsets share the error of HSE06's gap. In our tests on 19 crystals other than halides to which it gave over 6 eV, HSE06 missed the measured gap, mostly an edge of absorption, by 0.65 eV on average, and was usually too narrow.", "Coordinates of k are in the reciprocal axes of the conventional cell.", "The remaining notes are on the crystal's structure and ground state.", "The gap in r²SCAN is typically 20 to 30% too narrow, by our tests."], "structure": {"cell": {"a": 10.248, "c": 8.893}, "sites": [["Ba", "3a", 0, 0, 0], ["Ca", "9d", 0.5388, 0, 0], ["C", "3b", 0, 0, 0.5], ["C", "9e", 0.4599, 0, 0.5], ["O", "9e", 0.5864, 0, 0.5], ["O", "9e", 0.8742, 0, 0.5], ["O", "18f", 0.003, 0.2089, 0.8165]], "relaxed_in": "r²SCAN", "starting_structure": "a calculated one from the Alexandria database"}, "values": {"refractive_index_at_long_wavelengths": 1.61, "electronic_permittivity": 2.61, "refractive_index_at_589_nm": 1.63, "refractive_index_at_589_nm_by_polarisation": {"across c": 1.68, "along c": 1.52}, "birefringence_at_long_wavelengths": 0.146, "birefringence_at_589_nm": 0.154, "abbe_number": 63, "onset_of_direct_absorption_at_1_per_μm_eV": 7.07, "onset_above_band_gap_eV": 0.35, "onset_of_direct_absorption_at_10_per_μm_eV": 8.23, "direct_absorption_at_589_nm_per_μm": 0, "efficiency_of_an_ideal_solar_cell_0.5_μm_thick_by_direct_absorption_percent": 0.0}, "ground_state": {"method": "r²SCAN", "program": "dft", "energy_above_hull_meV_per_atom": 21, "magnetic_order": "none"}, "notes_on_the_results": {"notes": ["Every transition is moved up by 1.27 eV, which makes the least direct gap 6.76 eV, as in HSE06. The band gap in HSE06 is 6.72 eV, and without phonons nothing is absorbed between the two.", "The transition across r²SCAN's least direct gap, at a point near k = (0, 0, 0.43), is forbidden or nearly so: its Kane energy 2|p|²/m is under 0.01 eV. The first transition at that point whose mean Kane energy is 1 eV or more lies 1.52 eV higher.", "Direct absorption that is under 1 per μm, but can still matter in a thick piece, begins at the least direct gap of 6.76 eV.", "Some polarisation reaches 1 per μm at 7.06 eV, and at 7.40 eV all of them do, a spread of 0.34 eV. By axis, it is first reached at 7.06 eV across c and 7.40 eV along c.", "Up to 14 eV, the mean ε₂, smoothed, has peaks of 0.38 at 7.5 eV, 4.9 at 8.9 eV, 2.7 at 10.3 eV and 1.9 at 12.3 eV."]}, "run_times": {"this_property": ["HSE06 single point with band energies (20 atoms, 3×3×3 k-mesh, bands at 5 k-points): 32 s on 16 vCPUs (AMD EPYC).", "r²SCAN single point with independent-particle optics, 2 runs (20 atoms, 80 k-points): 25 s (1 k-point for the optics, 58 empty bands) and 4.6 min (79 empty bands) on 4 vCPUs (AMD EPYC).", "Together these used 29 vCPU-minutes."]}}